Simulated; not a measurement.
{"what": "The least recoil energy that knocks F off a surface, as in sputtering and in the ion step of plasma atomic layer etching", "surface": "GaN(10-10), with one F on each top Ga and one H on each top N", "kick": "It's given to the F atom, along the outward normal.", "series": "Other records change the material, its ending, the modifier, its coverage, the kicked atoms or the angle.", "method": "Born–Oppenheimer molecular dynamics in plane-wave PAW DFT, with r²SCAN in VASP, a cutoff of 400 eV and no dipole correction. It has Γ alone, Gaussian smearing of 0.08 eV, whose free energy it follows, and the PAW files F, Ga_d, H and N.", "search": "The kicked atoms are given one common velocity, and the rest start still, at 0 K. Velocity Verlet moves them on VASP's forces, with no thermostat and a time step that keeps each move under about 0.1 Å. As bonds stretch, the electrons are solved again from spin-polarised starts, and a lower state is taken. A trial near the threshold then goes back to about where that state became the lower. The energy that it still gains is added to the outward motion of the kicked atoms and their ligands. A trial ends once the leading atom has turned back, or has come clear, with whatever it carries, by 2.5 Å more than the covalent radii's sum and at least 4 Å, or by 0.8 Å less once it's over the whole slab and pulled by under 0.2 eV/Å. One that does neither in 1.6 ps or 700 steps, or that nears the slab's next image, counts as not leaving. One that is clear counts as leaving if it has energy to spare. That is its kinetic energy along the normal, less the binding that remains and the numerical drift of the total energy, of which a hot molecule, or one with atoms that weren't kicked, is charged only its rise's share. The binding comes from the slab and the fragment calculated apart, each neutral and as it stands. Kicks are tried until one that takes it off and one that doesn't lie within 6%. That assumes that a stronger kick never does less, which can fail where the atom runs into others or can take them with it. Where that seemed likely, a weaker kick was tried too.", "limits": "This is one site and one direction, and counts only the first flight. What leaves is taken to be neutral, and the electrons stay in their lowest state that was found. Their total spin is free to change, which a real flight may be too quick for, and would then cost more. There are no vibrations, which would spread the threshold, and no spin–orbit coupling, which would lower it for a heavy open-shell atom. It isn't the ion energy at which sputtering begins, since an ion passes on only part of its energy, and that has to be turned outwards.", "check_against_measurements": "Three thresholds in r²SCAN were checked against electron-beam damage. A threshold's largest part is the energy to free an atom, which was checked by 24 elements' cohesive energies, without zero-point or spin–orbit terms. In r²SCAN those are a mean of 0.36 eV (6%) off, and the differences between elements 0.51 eV (25%), of which 94% have the right sign. The three thresholds meet the marks that were set beforehand, and those differences miss theirs, of 20%. Neither check has a surface of this sort, so it's unchecked.", "slab": "Ga₄₈F₁₂H₁₂N₄₈, over 99 Å². The slab was cut from the bulk crystal, with 4 bilayers and the same ending on its back. That and the lowest 2 bilayers are held. The best arrangements from annealing with the learned potential PET-MAD-S were at most 0.01 eV lower in DFT. Its lattice is r²SCAN+rVV10's, from our DFT code. Its free atoms were relaxed in r²SCAN in VASP, to a largest force of 0.03 eV/Å.", "threshold_in_r²SCAN": {"eV": 5.93, "between_eV": [5.832, 6.153], "found": "where the spare energy vanishes, by interpolation", "the_F_leaves_just_above_it_as": "F", "ratio_to_the_frozen_removal_energy": 1.04}, "the_kicked_atoms": {"about": "In r²SCAN, before the kick. Bonds are judged by distance, up to 1.25 times the covalent radii's sum, but none is counted between a compound's cations, and only one for an H on a non-metal. Bader's charges scatter by about 0.1 e between like atoms.", "kicked_mass_Da": 19.0, "depth_of_the_F_under_the_highest_atom_Å": 0.0, "bonds_to_the_rest_Å": {"F–Ga": [1.78]}, "Bader_charges_e": {"the_kicked_F": -0.74, "mean_of_the_atoms_that_hold_it": {"Ga": 1.74}}, "the_slab's_gap_on_these_k_points_eV": 2.91}, "frozen_removal_energy": {"about": "The energy to take the kicked atoms far away with every atom frozen, theirs and the slab's, as single points on the r²SCAN structure. The slab and the free atoms are each neutral, and each the lowest that a few starting spins led to. The other methods start from r²SCAN's electronic states, and only rVV10 has long-range dispersion. Nothing relaxes, so it's more than a desorption energy.", "eV": {"r²SCAN": 5.72, "r²SCAN+rVV10": 5.78, "PBEsol": 5.99, "RPBE": 5.4, "HSE06": 5.62}, "the_methods": "agree that it costs energy", "spread_eV": 0.59, "spread_%_of_r²SCAN's": 10.3, "moments_in_r²SCAN_μB": {"free F": 1, "the slab that is left": 1.0}}, "trials_in_r²SCAN": [{"kick_eV": 5.832, "outcome": "F comes clear, but would fall back", "after_fs": 82, "steps_calculated": 58, "highest_rise_Å": 3.02, "kinetic_energy_along_the_normal_eV": 0.36, "binding_that_remains_eV": 0.4, "spare_eV": -0.11, "gained_by_changes_of_spin_state_eV": 0.01, "drift_of_the_total_energy_%_of_the_kick": 1.3}, {"kick_eV": 6.153, "outcome": "F leaves", "after_fs": 69, "steps_calculated": 48, "highest_rise_Å": 3.01, "kinetic_energy_along_the_normal_eV": 0.71, "binding_that_remains_eV": 0.36, "spare_eV": 0.27, "gained_by_changes_of_spin_state_eV": 0.04, "drift_of_the_total_energy_%_of_the_kick": 1.3}, {"kick_eV": 8.307, "outcome": "F leaves", "after_fs": 41, "steps_calculated": 32, "highest_rise_Å": 2.82, "kinetic_energy_along_the_normal_eV": 3.0, "binding_that_remains_eV": 0.52, "spare_eV": 2.43, "gained_by_changes_of_spin_state_eV": 0.04, "drift_of_the_total_energy_%_of_the_kick": 0.7}], "the_slowest_flight_that_left": {"about": "In r²SCAN, after the kick of 6.153 eV. The rise, the kinetic energy and the pull are along the normal, for the centre of mass of the kicked atoms with any ligands that hung on them, less any that have broken away. Their moment is that within the PAW spheres, which hold only part of it.", "columns": ["fs", "rise_Å", "kinetic_energy_eV", "the_cell's_potential_energy_eV", "pull_back_eV_per_Å", "moment_μB"], "rows": [[7.09, 0.54, 4.82, 1.33, 3.44, 0.0], [15.47, 1.06, 3.12, 2.95, 2.86, 0.0], [24.47, 1.52, 2.0, 4.01, 2.1, 0.0], [37.97, 2.05, 1.25, 4.75, 0.97, 0.48], [52.97, 2.54, 0.89, 5.13, 0.52, 0.59], [69.47, 3.01, 0.71, 5.37, 0.27, 0.64]], "hardest_pull_eV_per_Å": 3.44, "at_a_rise_of_Å": 0.54, "as_F_comes_clear": {"angle_from_the_normal_deg": 17, "kinetic_energy_of_its_sideways_motion_eV": 0.07, "kinetic_energy_of_the_slab_eV": 0.08, "largest_move_of_an_atom_of_the_slab_Å": 0.3}}, "least_energy_of_a_particle_that_could_give_the_kick": {"about": "By the kinematics of one elastic head-on collision, from the r²SCAN threshold. They hold only for one direct hit from behind the atom, as by an electron that has crossed a thin foil, and aren't thresholds for a plasma's ions.", "an_ion_eV": {"He": 10.3, "Ne": 5.93, "Ar": 6.78, "Kr": 9.84, "Xe": 13.4}, "an_electron_keV": 49.0}, "tests_of_the_method": {"The frozen removal energy in r²SCAN on a shifted 2×2 mesh": {"eV": 5.81, "difference_eV": 0.09, "difference_%": 1.6}, "The frozen removal energy in r²SCAN with harder or semicore PAW files at 600 eV": {"eV": 5.71, "difference_eV": -0.01, "difference_%": -0.2}, "The whole search in PBEsol, on the slab relaxed in it at the same lattice": {"eV": 6.17, "difference_eV": 0.25, "difference_%": 4.1, "between_eV": [6.075, 6.409]}, "The whole search in RPBE, on the slab relaxed in it at the same lattice": {"eV": 5.47, "difference_eV": -0.46, "difference_%": -7.7, "between_eV": [5.306, 5.598]}}, "structure": {"about": "In Å, with atoms counted from 0.", "cell": [[10.845, 0.0, 0.0], [-4.937, 9.095, 0.0], [0.0, 0.0, 26.3]], "symbols": ["Ga", "Ga", "Ga", "Ga", "Ga", "Ga", "N", "N", "N", "N", "N", "N", "Ga", "Ga", "Ga", "Ga", "Ga", "Ga", "N", "N", "N", "N", "N", "N", "Ga", "Ga", "Ga", "Ga", "Ga", "Ga", "N", "N", "N", "N", "N", "N", "Ga", "Ga", "Ga", "Ga", "Ga", "Ga", "N", "N", "N", "N", "N", "N", "Ga", "Ga", "Ga", "Ga", "Ga", "Ga", "N", "N", "N", "N", "N", "N", "Ga", "Ga", "Ga", "Ga", "Ga", "Ga", "N", "N", "N", "N", "N", "N", "Ga", "Ga", "Ga", "Ga", "Ga", "Ga", "N", "N", "N", "N", "N", "N", "Ga", "Ga", "Ga", "Ga", "Ga", "Ga", "N", "N", "N", "N", "N", "N", "F", "F", "F", "F", "F", "F", "H", "H", "H", "H", "H", "H", "F", "F", "F", "F", "F", "F", "H", "H", "H", "H", "H", "H"], "positions": [[4.201, 2.25, 3.594], [1.732, 6.798, 3.594], [6.993, 3.766, 3.594], [4.524, 8.314, 3.594], [-1.06, 5.282, 3.594], [1.409, 0.734, 3.594], [3.276, 3.954, 3.599], [0.807, 8.502, 3.599], [6.068, 5.47, 3.599], [8.537, 0.923, 3.599], [-1.985, 6.986, 3.599], [0.484, 2.439, 3.599], [4.343, 5.319, 4.478], [6.811, 0.772, 4.478], [-3.71, 6.835, 4.478], [-1.242, 2.288, 4.478], [-0.918, 8.351, 4.478], [1.55, 3.803, 4.478], [3.421, 7.016, 4.52], [5.89, 2.469, 4.52], [-4.632, 8.532, 4.52], [-2.163, 3.984, 4.52], [3.098, 0.953, 4.52], [0.629, 5.5, 4.52], [5.585, 3.032, 6.345], [3.116, 7.579, 6.344], [-2.469, 4.547, 6.345], [0.0, 0.0, 6.344], [0.324, 6.063, 6.344], [2.792, 1.516, 6.345], [4.654, 4.746, 6.312], [7.122, 0.198, 6.312], [-3.399, 6.262, 6.312], [-0.931, 1.714, 6.311], [-0.607, 7.778, 6.311], [1.862, 3.23, 6.311], [5.746, 6.063, 7.238], [8.214, 1.516, 7.238], [-2.307, 7.579, 7.237], [0.162, 3.032, 7.237], [5.423, 0.0, 7.237], [2.954, 4.548, 7.237], [4.816, 7.777, 7.264], [7.284, 3.23, 7.265], [1.7, 0.198, 7.264], [-0.769, 4.745, 7.264], [4.492, 1.714, 7.264], [2.023, 6.261, 7.264], [6.981, 3.789, 9.108], [4.512, 8.336, 9.107], [-1.072, 5.304, 9.107], [1.396, 0.757, 9.107], [1.72, 6.82, 9.107], [4.189, 2.273, 9.107], [6.05, 5.504, 9.079], [8.519, 0.956, 9.079], [-2.003, 7.02, 9.078], [0.466, 2.472, 9.078], [0.789, 8.535, 9.078], [3.258, 3.988, 9.078], [-3.701, 6.817, 10.007], [-1.232, 2.269, 10.007], [-0.908, 8.332, 10.007], [1.56, 3.785, 10.007], [6.821, 0.753, 10.007], [4.352, 5.301, 10.007], [-4.633, 8.534, 10.038], [-2.164, 3.986, 10.039], [3.097, 0.955, 10.038], [0.628, 5.502, 10.038], [5.889, 2.47, 10.039], [3.42, 7.018, 10.038], [-2.475, 4.558, 11.874], [-0.006, 0.01, 11.874], [0.317, 6.074, 11.874], [2.786, 1.526, 11.874], [3.11, 7.589, 11.874], [5.578, 3.042, 11.874], [-3.397, 6.258, 11.836], [-0.929, 1.71, 11.836], [-0.605, 7.774, 11.836], [1.864, 3.226, 11.836], [7.124, 0.195, 11.836], [4.656, 4.742, 11.836], [-2.296, 7.557, 12.763], [0.173, 3.01, 12.763], [0.497, 9.073, 12.763], [2.965, 4.526, 12.763], [8.226, 1.494, 12.763], [5.757, 6.041, 12.763], [1.717, 0.167, 12.761], [-0.752, 4.714, 12.762], [4.509, 1.683, 12.762], [2.04, 6.23, 12.762], [7.301, 3.198, 12.761], [4.832, 7.746, 12.762], [-1.916, 6.868, 14.362], [0.552, 2.319, 14.362], [0.876, 8.384, 14.362], [3.344, 3.835, 14.362], [8.605, 0.804, 14.362], [6.137, 5.352, 14.362], [1.527, 0.517, 13.711], [-0.942, 5.064, 13.712], [4.319, 2.032, 13.711], [1.85, 6.58, 13.711], [7.111, 3.548, 13.711], [4.643, 8.096, 13.711], [4.566, 1.578, 2.001], [2.098, 6.124, 2.0], [7.358, 3.093, 2.001], [4.89, 7.641, 2.0], [-0.695, 4.609, 2.0], [1.775, 0.061, 2.0], [3.095, 4.287, 2.646], [0.626, 8.835, 2.646], [5.887, 5.803, 2.646], [8.356, 1.256, 2.646], [-2.166, 7.319, 2.646], [0.303, 2.772, 2.646]], "held_atoms": [0, 1, 2, 3, 4, 5, 6, 7, 8, 9, 10, 11, 12, 13, 14, 15, 16, 17, 18, 19, 20, 21, 22, 23, 24, 25, 26, 27, 28, 29, 30, 31, 32, 33, 34, 35, 36, 37, 38, 39, 40, 41, 42, 43, 44, 45, 46, 47, 108, 109, 110, 111, 112, 113, 114, 115, 116, 117, 118, 119], "kicked_atoms": [96], "direction_of_the_kick": [0, 0, 1], "moves_of_over_0.2_Å_by_the_end_of_the_trial_at_6.153_eV": {"Ga 84": [0.01, -0.02, 0.3], "F 96": [-0.22, 0.4, 3.01]}}, "run_times": ["r²SCAN relaxation in VASP (120 atoms): 674 s on 32 vCPUs (AMD EPYC).", "single point in VASP (r²SCAN), 9 runs (119 to 120 atoms): 191 to 699 s each on 32 vCPUs (AMD EPYC, Intel Xeon).", "single points of a free atom or molecule in VASP, in several spin states (r²SCAN), 2 runs (1 atoms): 45 to 84 s each on 16 vCPUs (AMD EPYC).", "a leg of a r²SCAN trajectory in VASP, 7 runs (120 atoms): 1,140 to 5,369 s each on 32 vCPUs (AMD EPYC).", "PBEsol relaxation in VASP (120 atoms): 579 s on 32 vCPUs (Intel Xeon).", "a leg of a PBEsol trajectory in VASP, 3 runs (120 atoms): 558 to 4,540 s each on 32 vCPUs (AMD EPYC, Intel Xeon).", "single point in VASP (PBEsol), 2 runs (119 atoms): 221 to 298 s each on 32 vCPUs (Intel Xeon).", "single points of a free atom or molecule in VASP, in several spin states (PBEsol) (1 atoms): 35 s on 16 vCPUs (AMD EPYC).", "RPBE relaxation in VASP (120 atoms): 544 s on 32 vCPUs (AMD EPYC).", "a leg of a RPBE trajectory in VASP, 3 runs (120 atoms): 3,002 to 4,395 s each on 32 vCPUs (AMD EPYC, Intel Xeon).", "single point in VASP (RPBE), 3 runs (119 atoms): 294 to 473 s each on 32 vCPUs (AMD EPYC).", "single points of a free atom or molecule in VASP, in several spin states (RPBE) (1 atoms): 14 s on 16 vCPUs (AMD EPYC).", "single points in VASP (r²SCAN, r²SCAN+rVV10, PBEsol, RPBE), 2 runs (119 to 120 atoms): 328 to 494 s each on 32 vCPUs (AMD EPYC).", "single points of a free atom or molecule in VASP, in several spin states (r²SCAN, r²SCAN+rVV10, PBEsol, RPBE) (1 atoms): 59 s on 16 vCPUs (AMD EPYC).", "r²SCAN single point in VASP, with Bader's charges by critic2 (120 atoms): 165 s on 32 vCPUs (AMD EPYC).", "single points in VASP (r²SCAN, HSE06), 2 runs (119 to 120 atoms): 1,279 to 1,753 s each on 32 vCPUs (AMD EPYC).", "single points of a free atom or molecule in VASP, in several spin states (r²SCAN, HSE06) (1 atoms): 47 s on 16 vCPUs (AMD EPYC)."]}